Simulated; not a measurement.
{"formula": "Sn2Sb2Te5", "space_group": "P-3m1", "property": "electronic permittivity and Born charges", "method": {"name": "HSE06 perturbation theory, with the ions held, on the structure from r²SCAN+rVV10", "program": "dft", "known_error": "In our tests of HSE06 on 19 crystals without moments, the electronic permittivity was typically 2% from the measured one, and at worst 35% too low."}, "notes": ["The structure's stability wasn't tested in HSE06.", "The remaining notes are on the crystal's structure and ground state.", "Without spin–orbit coupling, a narrow gap in r²SCAN+rVV10 of a compound of Sb, Te, Hg or Tl can be too wide as well as too narrow.", "With spin–orbit coupling a gap in r²SCAN+rVV10 is usually too narrow, so it needn't be nearer the real one than the gap without."], "caution": "Some of these results are doubtful; see the notes after them.", "values": {"electronic_permittivity": null, "refractive_index": null, "principal_refractive_indices": null, "birefringence": null, "reflectance_below_the_gap": null, "electronic_polarisability_Å3_per_formula_unit": null, "electronic_permittivity_tensor": null, "born_charges_e": null}, "structure": {"cell": {"a": 4.369, "c": 17.587}, "sites": [["Sn", "2d", "1/3", "2/3", 0.1076], ["Sb", "2c", 0, 0, 0.3246], ["Te", "1a", 0, 0, 0], ["Te", "2d", "1/3", "2/3", 0.4179], ["Te", "2d", "1/3", "2/3", 0.7872]], "relaxed_in": "r²SCAN+rVV10", "starting_structure": "a calculated one, made by putting other elements into a structure from the Materials Project or the Crystallography Open Database and relaxing it with the learned potential PET-OMat"}, "ground_state": {"method": "r²SCAN+rVV10", "program": "dft", "energy_above_hull_meV_per_atom": 2, "magnetic_order": "none"}, "notes_on_the_results": {"notes": ["The numbers that follow are only as calculated, and are too unsure to count as results. The response to a field didn't converge with the k-points of our usual mesh, and no finer one was run.", "Electronic permittivity ε∞, with the ions held: 38.15 in the plane of a and b and 24.95 along c, with a mean of 33.75. Well below the gap and above the vibrations, the mean gives a refractive index of 5.809, and the birefringence is 1.181, with the lower index for a field along c.", "Born charges in e, as means over directions: Sn +6.39 (principal values +5.03, +7.07 and +7.07), Sb +8.18 (principal values +3.73, +10.41 and +10.41), Te1 −6.53 (principal values −7.17, −7.17 and −5.26), Te2 −4.69 (principal values −6.54, −6.54 and −1.00), Te3 −6.62 (principal values −7.36, −7.36 and −5.13).", "Where the gap without exact exchange is narrow or closed, as it is here, HSE06's electronic permittivity can be far off.", "Spin–orbit coupling closes the gap in r²SCAN+rVV10, so these values, which leave it out, may be far off."]}, "run_times": {"this_property": ["HSE06 single point (9 atoms, 36 k-points): 19 s on 16 vCPUs (Intel Xeon).", "HSE06 DFPT permittivity and Born charges with their ground state (9 atoms, 36 k-points): 11 min on 32 vCPUs (Intel Xeon).", "Together these used 5.8 vCPU-hours."]}}